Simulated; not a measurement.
{"formula": "NbFeB4", "space_group": "Pbam", "property": "Bader charges", "method": {"name": "r²SCAN, with Bader's analysis of the density", "program": "our DFT code", "known_error": "In our tests on over 100 crystals, our DFT code's and VASP's mean charges of an element differed by 0.01 e in the median, and by about 0.3 e at most, in perchlorates, where our DFT code's match a calculation with all the electrons."}, "notes": ["Sites are numbered by element in the order of the structure's list, and are given only where an element's atoms differ by 0.05 e or more.", "A Bader charge is not an oxidation state: in a salt it's usually smaller, and in an alloy it also counts how the atoms share the space.", "Our own script averages the atoms' charges, and gives any maximum of the density on a bond between two like atoms of a non-metal or metalloid to those atoms.", "Electrons between the atoms, as in an electride, count as an atom's unless the density has a maximum there.", "The remaining notes are on the crystal's structure and ground state.", "r²SCAN puts the magnetic metals Cr, Fe and Co too low in energy beside many of their compounds, so one that has been made can seem unstable, most of all where that element is among its competing phases.", "r²SCAN can give a metal moments that are too large, or that the real one lacks, and can choose the wrong order."], "structure": {"cell": {"a": 5.714, "b": 11.083, "c": 3.148}, "sites": [["Nb", "4g", 0.1276, 0.1524, 0], ["Fe", "4g", 0.1353, 0.4093, 0], ["B", "4h", 0.0244, 0.6944, 0.5], ["B", "4h", 0.1164, 0.5479, 0.5], ["B", "4h", 0.1311, 0.9678, 0.5], ["B", "4h", 0.2096, 0.8124, 0.5]], "relaxed_in": "r²SCAN", "starting_structure": "a calculated one from the Alexandria database"}, "values": {"mean_charges_e": {"Nb": 1.65, "Fe": 0.43, "B": -0.52}, "charges_of_unlike_sites_e": {"B1": -0.51, "B2": -0.59, "B3": -0.45, "B4": -0.53}, "mean_basin_volumes_Å3": {"Nb": 11.4, "Fe": 8.6, "B": 7.5}}, "ground_state": {"method": "r²SCAN", "program": "our DFT code", "energy_above_hull_meV_per_atom": 118, "magnetic_order": "antiferromagnetic"}, "run_times": {"this_property": ["Our DFT code, r²SCAN single point with Bader charges (48 atoms, 320 k-points, spin-polarised): 3.1 min on 16 vCPUs (Intel Xeon)."]}}